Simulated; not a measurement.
{"fragment": "PF", "formula": "PF", "face": "Mo(110)", "about": "Part of a network of reactions for the thermal atomic layer deposition of Mo on itself. The slab was cut from the crystal at rev-vdW-DF2's lattice (a = 3.149 Å), and is 6.7 Å thick, with its lowest 50% of atoms held. In rev-vdW-DF2's tests of this slab with Cl, CO and an adatom, a finer k-mesh than the energies' moved an energy of adsorption by up to 0.03 eV (1.5%), a wider cell (where the site was the same) by 0.02 eV (0.8%), and more held layers by 0.02 eV (0.9%), where the percentages are of those energies' mean size. ", "method": "Plane-wave PAW DFT. rev-vdW-DF2 made the structures and vibrations, from starts that learned potentials proposed, and r²SCAN+rVV10, optB88-vdW and RPBE are single points on those structures. optB88-vdW is close kin to rev-vdW-DF2, so their agreement shows little, and RPBE has no dispersion, so it binds large fragments too weakly. A star marks what is adsorbed. Each fragment is alone in its cell on a clean face, where a film that grows is crowded and rough. Energies are electronic, with no zero-point energy unless they say so. The slab is Mo64, with its lowest 32 atoms held, in a cell of 1.12 nm² by 25 Å, with a dipole correction. Its k-mesh is 2×2 shifted for structures and 3×3 for energies, which are extrapolated from a Gaussian smearing of 0.2 eV. Each energy had a search for lower electronic states. rev-vdW-DF2's also tested for a magnet, and the other methods have spin only where it found one. Free molecules and solids were relaxed in rev-vdW-DF2 too, in cells and meshes of their own, and each method has one cutoff for them and the slab. Atoms count as bonded within 1.22 times the sum of their covalent radii plus 0.1 Å, and hollows of different stacking aren't told apart. Wavenumbers are with the slab held still, so by the reduced mass the stretch of a bond to one of its atoms is too low, by up to about half where that atom is much the lighter.", "search": "The learned potential PET-MAD relaxed 40 starts, which were made by docking it at random sites. It then tried 16 changes to the lowest. Another learned potential relaxed 48 more starts. DFT relaxed 2 of the proposed structures.", "known_errors": ["Against 9 binding energies of H, O and small molecules on Ru, Rh and Ir, derived from measurements, the mean absolute error was 0.33 eV (29% of the mean size) in rev-vdW-DF2, 0.49 (43%) in r²SCAN+rVV10, 0.33 (29%) in optB88-vdW and 0.29 (25%) in RPBE. In rev-vdW-DF2, all of them were too strong. RPBE's error is mostly that of NH₃ and two alkanes, which it binds too weakly or not at all. In rev-vdW-DF2, 7 differences between them of over 0.2 eV (0.61 on average) were 25% off, and 100% had the right sign. So rev-vdW-DF2 missed our pass mark (0.2 eV and 25%, with differences under 50% off and 85% right in sign). Trends between faces are barely tested. No measured case had a halogen, a precursor or a large ligand, or was on Mo or a compound.", "A random 75 early fragments were searched again, about three times as hard and from another seed. In rev-vdW-DF2 that found a state over 0.1 eV lower (3% of a mean formation energy) in 6 of them, by at most 0.8 eV. The larger ones among them had had about 50 to 65 starts on PET-MAD, where later ones have 112."], "first_starts_that_became_something_else_on_PET-MAD": {"F* + P*": 22}, "formation_energy_eV": {"reaction": "HF(g) + PH3(g) → PF* + 2 H2(g)", "rev-vdW-DF2": -2.67, "r²SCAN+rVV10": -2.87, "optB88-vdW": -2.64, "RPBE": -2.14, "range": "0.73 eV, 28% of their mean size (0.23 eV without RPBE)", "signs": "agree"}, "in_rev-vdW-DF2": {"bonded": "P to 4 Mo", "bonds_to_the_slab_Å": {"P2–Mo(s)": [2.36, 2.36, 2.69, 2.69]}, "own_bonds_Å": {"F1–P2": 1.62}, "bader_charge_e": -0.72, "bader_charges_e": {"F1": -0.79, "P2": 0.07}, "work_function_eV": {"clean": 4.84, "with_it": 5.11}, "d_band_centre_of_the_bonded_atoms_when_clean_eV": -0.21, "largest_move_of_a_slab_atom_Å": 0.11, "wavenumbers_cm-1": "80 112 175 264 308 760", "structure_Å": "F1 0.00 0.00 3.27; P2 0.00 0.00 1.65; Mo(s) -0.97 -1.38 0.00; Mo(s) -1.80 1.27 0.10; Mo(s) 1.79 -1.27 0.10; Mo(s) 0.97 1.37 0.00"}, "doubts": ["Some of these results are doubtful; see the notes after them."], "notes_on_the_results": {"doubts": ["In DFT 1 of its 2 starts didn't stay whole, and the lowest of those became F* + P*, so this minimum may be a high and short-lived one, whose energy is no guide to how strongly the face binds it."]}, "run_times": ["a search for a fragment's poses with the learned potential PET-MAD (66 atoms): 106 s on 16 vCPUs (AMD EPYC).", "relaxations with a learned potential, and not DFT (66 atoms): 8 s on one shared H100.", "rev-vdW-DF2 relaxation of a slab, 3 runs (64 to 66 atoms): 29 to 352 s each on 16 vCPUs (AMD EPYC).", "rev-vdW-DF2 single point on a slab, with a search for lower electronic states, 3 runs (64 to 66 atoms): 20 to 342 s each on 16 vCPUs (AMD EPYC).", "r²SCAN+rVV10 single point on a slab, with a search for lower electronic states, 2 runs (64 to 66 atoms): 142 to 166 s each on 16 vCPUs (AMD EPYC).", "optB88-vdW single point on a slab, with a search for lower electronic states, 2 runs (64 to 66 atoms): 41 to 71 s each on 16 vCPUs (AMD EPYC).", "RPBE single point on a slab, with a search for lower electronic states, 2 runs (64 to 66 atoms): 45 to 50 s each on 16 vCPUs (AMD EPYC).", "rev-vdW-DF2 force constants of an adsorbate by finite differences in the DFT code (66 atoms): 167 s on 16 vCPUs (AMD EPYC)."]}